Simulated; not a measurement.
{"subject": "A step of wet etching: the Si–N bond of Si(NH₂)₃–N(CH₃)SiH₃, attacked in water by HF, with 3 further water molecules", "context": "The cluster is a free molecule that stands for one site of SiCN, with no lattice to hold it. The etchant is met in dilute HF. Clusters and etchants are crossed systematically, so this needn't be a workable etch, and one step's rate isn't a film's etch rate.", "cluster_smiles": "C[N:2]([SiH3])[Si:1](N)(N)N", "etchant_smiles": "[FH:3]", "numbered_atoms": "1 is the centre, 2 leaves it, and 3 or an atom like it attacks. Protons on N, O, S and halogens are free to move, so the names are of the starting forms.", "total_charge": 0, "method": {"search": "A learned potential (OrbMol-v2), with a correction for the solvent that we fitted to DFT, searched at random for the complexes, intermediates and saddles, with protons passing directly or by way of the other molecules. It kept only paths on which the named etchant breaks the named bond, though a water may bind the centre too, and which leave the cluster's other bonds whole. So an attack by another of the molecules, on another bond or on a capping group may be faster. Most of that search ran on a quicker network that we taught to copy the potential, which then refined the lowest. All structures are closed shells, so no path by way of radicals, or of the solid's own electrons and holes, was searched.", "structures_and_vibrations": "B3LYP-D4 in PySCF, in a C-PCM continuum of water with SMD's radii (but at least 2 Å for metals), then converged the lowest candidates, followed each saddle downhill to both its ends by relaxations in short steps, and gave the vibrations, by differences of its forces. Its basis is def2-SVP on H to F, and def2-TZVP on heavier atoms without the main groups' f functions, with diffuse functions on N, chalcogens and halogens. Every structure, vibration and energy here is from DFT or beyond. ", "energies": "Final energies are single points by PySCF, in the def2-TZVPD basis with density fitting, in SMD's continuum of water at 25 °C, with SMD18's radii for Br and I and at least 2 Å for each metal. Elements past Kr have def2's scalar-relativistic core potentials, and there is no other relativity, no spin–orbit coupling and no counterpoise correction. The second continuum is C-PCM, with 1.2 times the van der Waals radii (1.32 Å for H, and at least 2.4 Å for metals) and no surface tensions. The values in a vacuum are on the same structures. There most ions with two or more negative charges don't bind their last electrons, which only the basis holds in. CCSD(T) is a composite estimate of its basis limit in a vacuum, with ωB97M-V's solvation energy added: Hartree–Fock in quadruple zeta, MP2's correlation extrapolated from triple and quadruple zeta (both by PySCF), and Psi4's DLPNO-CCSD(T) less its local MP2 in triple zeta, with its normal cut-offs, but for a tight one on pairs and looser ones on triples. The bases are jun-cc-pV(n+d)Z for H, B to F and Al to Cl, cc-pwCVnZ for the d block, and aug-cc-pwCVnZ less its highest diffuse shell for the heavier p block, with core potentials from Cu on. The d block's outer cores and the heavier p block's d shells are correlated, and other cores are frozen. On 14 small reactions of ours, the local approximation was 0.014 eV (0.6% of their mean size) from canonical CCSD(T) on average, and at most 0.04 eV (3%), and bound every complex a little too weakly.", "charges_and_bond_orders": "Charges, Wiberg's bond orders (both in intrinsic atomic orbitals) and frontier levels are ωB97M-V's in SMD. Atoms are numbered by their lines in that point's own structure, and angles are in degrees.", "free_energies": "A free energy adds to each method's energy the zero-point and thermal terms of a rigid rotor and harmonic oscillator, with Grimme's free-rotor entropy for soft modes, at 1 mol/L. Each state is the lowest arrangement that was found for it, with no symmetry number or entropy of conformers, so values are for one bond. Changes of conformer and of hydrogen bonds, the moves of protons away from an intermediate's centre or within the reactants' and products' complexes, and a metal's uptake of water are all taken to be fast.", "barriers_and_rates": "The barrier is the largest rise in free energy along the path, from the separate reactants, their complex, or any intermediate that is reached before that rise's top. B3LYP-D4, with estimated thermal terms, judges which minima off the path are so reached. But where such a minimum seemed deep enough to raise the barrier, and its way in lay within about 30 kJ/mol of that top, ωB97M-V at 25 °C settles it for all methods. Every method's barrier is along the path that is lowest by ωB97M-V, which needn't be its own lowest. Rates are Eyring's, with no tunnelling or recrossing. The continuum is that of pure water at 25 °C at every temperature, which is a rough stand-in for a hot or concentrated bath, and its own entropy is counted in the energy. Bringing molecules together costs a gas's entropy here, so a barrier from the separate reactants probably grows too fast with temperature, by roughly 15 kJ/mol in 100 K, and these rates give no reliable activation energy."}, "known_errors": "These calculations missed their check against measurements, in every method. On 31 measured rates of molecules in water, ωB97M-V's barriers are 13 kJ/mol (17%) off on average, which is over a hundredfold in rate. It orders 49 of 53 clearly different pairs of molecules' rates rightly, but its differences are about as far off as the measured ones are large. Against 19 etch rates of Si, Ge and their compounds, each taken as one site's barrier, it's 27 kJ/mol (30%) off, and orders only 16 of 21 clear pairs rightly, so it doesn't predict selectivities. Its 22 activation energies are 30 kJ/mol (51%) too low on average. No molecule tested an oxidation, fluoride's attack on Si, or any bond of Si or Ge but Si–O, and nothing tested HfO₂, ZrO₂, a low-k film or any III–V compound but AlN. For Si–N bonds, ωB97M-V's barriers are 38 kJ/mol (40%) too low on average against six etch rates of silicon nitride, and they wrongly make it faster than silica in dilute HF. In our own tests, three new searches in place of the one, with an earlier and less thorough way of following them up, moved 102 barriers by 4 kJ/mol (6%) on average, 13 of them by over 10, and by at most 26. Converging and vibrating the structures again in a triple-zeta basis on every atom moved 21 smaller cases' barriers by 1.2 kJ/mol (1.4%) on average, and by at most 4. The forces leave out the grid's response. Adding it, on a finer grid, moved 34 structures' free energies by 0.3 kJ/mol on average (0.4% of a typical barrier), and by at most 3.", "separate_reactants": {"about": "The zero of every level is the cluster alone at 1 mol/L, and the etchant together with its waters at 1 mol/L, each in the continuum.", "cluster": {"centre": "Si4", "centre's_charge": 1.73, "centre's_neighbours": [{"atoms": "Si4–N2", "group": "N(C)(Si), which leaves", "length_ang": 1.738, "bond_order": 0.72, "charge": -1.03, "hydrogen_bonds_accepted": 0}, {"atoms": "Si4–N5", "group": "NH₂", "length_ang": 1.719, "bond_order": 0.81, "charge": -1.05, "hydrogen_bonds_accepted": 0, "angle_from_the_leaving_atom": 106}, {"atoms": "Si4–N6", "group": "NH₂", "length_ang": 1.72, "bond_order": 0.81, "charge": -1.06, "hydrogen_bonds_accepted": 0, "angle_from_the_leaving_atom": 119}, {"atoms": "Si4–N7", "group": "NH₂", "length_ang": 1.724, "bond_order": 0.79, "charge": -1.05, "hydrogen_bonds_accepted": 0, "angle_from_the_leaving_atom": 103}], "highest_filled_eV": -8.872, "lowest_empty_eV": 0.859}, "etchant_with_its_waters": {"molecules": "HF + 3 H₂O", "highest_filled_eV": -11.694}}, "mechanism": "associative: the centre takes a new group, and the bond breaks afterwards", "lowest_path_found": [{"point": "the reactants' complex", "molecules": "Si₂CH₁₃N₄⁺ + F⁻ + 3 H₂O", "free_energy_at_25_C_kJ_per_mol": {"ωB97M-V": -3.2, "PBE0-D3(BJ)": -9.6, "r²SCAN-D4": -9.8, "LC-ωPBE-D3(BJ)": -9.7, "ωB97M-V in C-PCM": 9.1}, "energy_without_thermal_terms_by_ωB97M-V_kJ_per_mol": -63.5, "centre": "Si4", "centre's_charge": 1.76, "centre's_neighbours": [{"atoms": "Si4–N2", "group": "N(C)(Si), which leaves", "length_ang": 1.709, "bond_order": 0.8, "charge": -1.02, "hydrogen_bonds_accepted": 0}, {"atoms": "Si4–N5", "group": "NH₂", "length_ang": 1.712, "bond_order": 0.83, "charge": -1.02, "hydrogen_bonds_accepted": 1, "angle_from_the_leaving_atom": 119}, {"atoms": "Si4–N6", "group": "NH₃", "length_ang": 1.835, "bond_order": 0.55, "charge": -0.81, "hydrogen_bonds_accepted": 0, "angle_from_the_leaving_atom": 104}, {"atoms": "Si4–N7", "group": "NH₂", "length_ang": 1.686, "bond_order": 0.9, "charge": -1.03, "hydrogen_bonds_accepted": 0, "angle_from_the_leaving_atom": 111}]}, {"point": "saddle 1", "what": "Between the two ends of its descents, Si4–F8 forms.", "unstable_mode_per_cm": "128i", "that_mode_mostly_changes": ["Si4–F8"], "free_energy_at_25_C_kJ_per_mol": {"ωB97M-V": 13.0, "PBE0-D3(BJ)": 17.0, "r²SCAN-D4": 11.4, "LC-ωPBE-D3(BJ)": 12.8, "ωB97M-V in C-PCM": 27.7}, "energy_without_thermal_terms_by_ωB97M-V_kJ_per_mol": -50.5, "centre": "Si4", "centre's_charge": 1.73, "centre's_neighbours": [{"atoms": "Si4–N2", "group": "N(C)(Si), which leaves", "length_ang": 1.744, "bond_order": 0.74, "charge": -1.02, "hydrogen_bonds_accepted": 0}, {"atoms": "Si4–N5", "group": "NH₃", "length_ang": 1.866, "bond_order": 0.52, "charge": -0.77, "hydrogen_bonds_accepted": 0, "angle_from_the_leaving_atom": 99}, {"atoms": "Si4–N6", "group": "NH₂", "length_ang": 1.721, "bond_order": 0.81, "charge": -1.01, "hydrogen_bonds_accepted": 1, "angle_from_the_leaving_atom": 102}, {"atoms": "Si4–N7", "group": "NH₂", "length_ang": 1.693, "bond_order": 0.88, "charge": -1.02, "hydrogen_bonds_accepted": 0, "angle_from_the_leaving_atom": 105}, {"atoms": "Si4–F8", "group": "F", "length_ang": 2.338, "bond_order": 0.16, "charge": -0.68, "hydrogen_bonds_accepted": 2, "angle_from_the_leaving_atom": 173}]}, {"point": "intermediate 1", "what": "an adduct", "molecules": "Si₂CH₁₃N₄F + 3 H₂O", "free_energy_at_25_C_kJ_per_mol": {"ωB97M-V": -38.2, "PBE0-D3(BJ)": -37.1, "r²SCAN-D4": -44.1, "LC-ωPBE-D3(BJ)": -37.9, "ωB97M-V in C-PCM": -26.4}, "energy_without_thermal_terms_by_ωB97M-V_kJ_per_mol": -115.8, "centre": "Si4", "centre's_charge": 1.75, "centre's_neighbours": [{"atoms": "Si4–N2", "group": "N(C)(Si), which leaves", "length_ang": 1.745, "bond_order": 0.73, "charge": -1.02, "hydrogen_bonds_accepted": 0}, {"atoms": "Si4–N5", "group": "NH₃", "length_ang": 2.025, "bond_order": 0.41, "charge": -0.76, "hydrogen_bonds_accepted": 0, "angle_from_the_leaving_atom": 93}, {"atoms": "Si4–N6", "group": "NH₂", "length_ang": 1.747, "bond_order": 0.76, "charge": -1.0, "hydrogen_bonds_accepted": 1, "angle_from_the_leaving_atom": 120}, {"atoms": "Si4–N7", "group": "NH₂", "length_ang": 1.757, "bond_order": 0.74, "charge": -1.0, "hydrogen_bonds_accepted": 1, "angle_from_the_leaving_atom": 119}, {"atoms": "Si4–F8", "group": "F", "length_ang": 1.744, "bond_order": 0.45, "charge": -0.61, "hydrogen_bonds_accepted": 1, "angle_from_the_leaving_atom": 93}]}, {"point": "saddle 2", "what": "Between the two ends of its descents, H29 moves from O11 to N2.", "unstable_mode_per_cm": "465i", "that_mode_mostly_changes": ["O11–H29", "N2–H29"], "free_energy_at_25_C_kJ_per_mol": {"ωB97M-V": -3.8, "PBE0-D3(BJ)": -5.4, "r²SCAN-D4": -16.9, "LC-ωPBE-D3(BJ)": -8.8, "ωB97M-V in C-PCM": 10.5}, "energy_without_thermal_terms_by_ωB97M-V_kJ_per_mol": -69.1, "note": "By ωB97M-V, with the thermal terms, it lies under a neighbouring minimum, and so is no barrier from that side.", "centre": "Si4", "centre's_charge": 1.76, "centre's_neighbours": [{"atoms": "Si4–N2", "group": "NH(C)(Si), which leaves", "length_ang": 1.851, "bond_order": 0.55, "charge": -0.87, "hydrogen_bonds_accepted": 0}, {"atoms": "Si4–N5", "group": "NH₂", "length_ang": 1.733, "bond_order": 0.79, "charge": -1.01, "hydrogen_bonds_accepted": 1, "angle_from_the_leaving_atom": 112}, {"atoms": "Si4–N6", "group": "NH₃", "length_ang": 2.001, "bond_order": 0.42, "charge": -0.76, "hydrogen_bonds_accepted": 0, "angle_from_the_leaving_atom": 89}, {"atoms": "Si4–N7", "group": "NH₂", "length_ang": 1.707, "bond_order": 0.85, "charge": -1.03, "hydrogen_bonds_accepted": 0, "angle_from_the_leaving_atom": 117}, {"atoms": "Si4–F8", "group": "F", "length_ang": 1.715, "bond_order": 0.48, "charge": -0.63, "hydrogen_bonds_accepted": 0, "angle_from_the_leaving_atom": 91}], "other_changing_bonds": [{"atoms": "N2–H29", "length_ang": 1.186, "bond_order": 0.53}, {"atoms": "O11–H29", "length_ang": 1.358, "bond_order": 0.32}]}, {"point": "intermediate 2", "what": "an adduct", "molecules": "Si₂CH₁₄N₄F⁺ + OH⁻ + 2 H₂O", "free_energy_at_25_C_kJ_per_mol": {"ωB97M-V": 4.6, "PBE0-D3(BJ)": 3.1, "r²SCAN-D4": -7.4, "LC-ωPBE-D3(BJ)": 1.0, "ωB97M-V in C-PCM": 17.0}, "energy_without_thermal_terms_by_ωB97M-V_kJ_per_mol": -68.6, "centre": "Si4", "centre's_charge": 1.76, "centre's_neighbours": [{"atoms": "Si4–N2", "group": "NH(C)(Si), which leaves", "length_ang": 1.865, "bond_order": 0.54, "charge": -0.84, "hydrogen_bonds_accepted": 0}, {"atoms": "Si4–N5", "group": "NH₂", "length_ang": 1.73, "bond_order": 0.8, "charge": -1.01, "hydrogen_bonds_accepted": 1, "angle_from_the_leaving_atom": 112}, {"atoms": "Si4–N6", "group": "NH₃", "length_ang": 1.984, "bond_order": 0.44, "charge": -0.77, "hydrogen_bonds_accepted": 0, "angle_from_the_leaving_atom": 90}, {"atoms": "Si4–N7", "group": "NH₂", "length_ang": 1.707, "bond_order": 0.85, "charge": -1.03, "hydrogen_bonds_accepted": 0, "angle_from_the_leaving_atom": 116}, {"atoms": "Si4–F8", "group": "F", "length_ang": 1.718, "bond_order": 0.47, "charge": -0.63, "hydrogen_bonds_accepted": 0, "angle_from_the_leaving_atom": 90}]}, {"point": "saddle 3", "what": "Between the two ends of its descents, H20 moves from N6 to O11.", "unstable_mode_per_cm": "748i", "that_mode_mostly_changes": ["O11–H20", "N6–H20"], "free_energy_at_25_C_kJ_per_mol": {"ωB97M-V": 8.1, "PBE0-D3(BJ)": 6.2, "r²SCAN-D4": -3.8, "LC-ωPBE-D3(BJ)": 3.7, "ωB97M-V in C-PCM": 23.3}, "energy_without_thermal_terms_by_ωB97M-V_kJ_per_mol": -55.1, "centre": "Si4", "centre's_charge": 1.77, "centre's_neighbours": [{"atoms": "Si4–N2", "group": "NH(C)(Si), which leaves", "length_ang": 2.091, "bond_order": 0.37, "charge": -0.78, "hydrogen_bonds_accepted": 0}, {"atoms": "Si4–N5", "group": "NH₂", "length_ang": 1.731, "bond_order": 0.79, "charge": -1.01, "hydrogen_bonds_accepted": 1, "angle_from_the_leaving_atom": 89}, {"atoms": "Si4–N6", "group": "NH₃", "length_ang": 1.826, "bond_order": 0.59, "charge": -0.87, "hydrogen_bonds_accepted": 0, "angle_from_the_leaving_atom": 87}, {"atoms": "Si4–N7", "group": "NH₂", "length_ang": 1.712, "bond_order": 0.84, "charge": -1.02, "hydrogen_bonds_accepted": 0, "angle_from_the_leaving_atom": 88}, {"atoms": "Si4–F8", "group": "F", "length_ang": 1.706, "bond_order": 0.5, "charge": -0.65, "hydrogen_bonds_accepted": 0, "angle_from_the_leaving_atom": 178}], "other_changing_bonds": [{"atoms": "N6–H20", "length_ang": 1.221, "bond_order": 0.5}, {"atoms": "O11–H20", "length_ang": 1.296, "bond_order": 0.36}]}, {"point": "intermediate 3", "what": "an adduct", "molecules": "Si₂CH₁₃N₄F + 3 H₂O", "free_energy_at_25_C_kJ_per_mol": {"ωB97M-V": -13.1, "PBE0-D3(BJ)": -10.5, "r²SCAN-D4": -16.3, "LC-ωPBE-D3(BJ)": -12.2, "ωB97M-V in C-PCM": -2.3}, "energy_without_thermal_terms_by_ωB97M-V_kJ_per_mol": -86.1, "centre": "Si4", "centre's_charge": 1.76, "centre's_neighbours": [{"atoms": "Si4–N2", "group": "NH(C)(Si), which leaves", "length_ang": 2.105, "bond_order": 0.36, "charge": -0.8, "hydrogen_bonds_accepted": 0}, {"atoms": "Si4–N5", "group": "NH₂", "length_ang": 1.752, "bond_order": 0.75, "charge": -1.0, "hydrogen_bonds_accepted": 1, "angle_from_the_leaving_atom": 87}, {"atoms": "Si4–N6", "group": "NH₂", "length_ang": 1.764, "bond_order": 0.71, "charge": -1.0, "hydrogen_bonds_accepted": 1, "angle_from_the_leaving_atom": 89}, {"atoms": "Si4–N7", "group": "NH₂", "length_ang": 1.73, "bond_order": 0.79, "charge": -1.03, "hydrogen_bonds_accepted": 0, "angle_from_the_leaving_atom": 88}, {"atoms": "Si4–F8", "group": "F", "length_ang": 1.718, "bond_order": 0.49, "charge": -0.66, "hydrogen_bonds_accepted": 0, "angle_from_the_leaving_atom": 177}]}, {"point": "saddle 4", "what": "Between the two ends of its descents, Si4–N2 breaks.", "unstable_mode_per_cm": "104i", "that_mode_mostly_changes": ["N2–Si4"], "free_energy_at_25_C_kJ_per_mol": {"ωB97M-V": -10.4, "PBE0-D3(BJ)": -6.4, "r²SCAN-D4": -12.5, "LC-ωPBE-D3(BJ)": -5.3, "ωB97M-V in C-PCM": -1.4}, "energy_without_thermal_terms_by_ωB97M-V_kJ_per_mol": -76.1, "centre": "Si4", "centre's_charge": 1.8, "centre's_neighbours": [{"atoms": "Si4–N2", "group": "NH(C)(Si), which leaves", "length_ang": 2.518, "bond_order": 0.19, "charge": -0.83, "hydrogen_bonds_accepted": 0}, {"atoms": "Si4–N5", "group": "NH₂", "length_ang": 1.735, "bond_order": 0.76, "charge": -1.01, "hydrogen_bonds_accepted": 1, "angle_from_the_leaving_atom": 83}, {"atoms": "Si4–N6", "group": "NH₂", "length_ang": 1.746, "bond_order": 0.74, "charge": -1.0, "hydrogen_bonds_accepted": 1, "angle_from_the_leaving_atom": 83}, {"atoms": "Si4–N7", "group": "NH₂", "length_ang": 1.714, "bond_order": 0.82, "charge": -1.04, "hydrogen_bonds_accepted": 0, "angle_from_the_leaving_atom": 83}, {"atoms": "Si4–F8", "group": "F", "length_ang": 1.67, "bond_order": 0.55, "charge": -0.63, "hydrogen_bonds_accepted": 0, "angle_from_the_leaving_atom": 178}]}, {"point": "the products' complex", "molecules": "SiH₈N₃OF + SiCH₇N + 2 H₂O", "free_energy_at_25_C_kJ_per_mol": {"ωB97M-V": -83.8, "PBE0-D3(BJ)": -83.4, "r²SCAN-D4": -91.1, "LC-ωPBE-D3(BJ)": -85.0, "ωB97M-V in C-PCM": -74.8}, "energy_without_thermal_terms_by_ωB97M-V_kJ_per_mol": -149.8, "centre": "Si4", "centre's_charge": 1.82, "centre's_neighbours": [{"atoms": "Si4–N2", "group": "NH(C)(Si), which leaves", "length_ang": 4.083, "bond_order": 0, "charge": -0.86, "hydrogen_bonds_accepted": 1}, {"atoms": "Si4–N5", "group": "NH₂", "length_ang": 1.747, "bond_order": 0.75, "charge": -1.01, "hydrogen_bonds_accepted": 1}, {"atoms": "Si4–N6", "group": "NH₃", "length_ang": 1.972, "bond_order": 0.42, "charge": -0.78, "hydrogen_bonds_accepted": 0}, {"atoms": "Si4–N7", "group": "NH₂", "length_ang": 1.749, "bond_order": 0.73, "charge": -1.01, "hydrogen_bonds_accepted": 1}, {"atoms": "Si4–F8", "group": "F", "length_ang": 1.72, "bond_order": 0.49, "charge": -0.66, "hydrogen_bonds_accepted": 0}, {"atoms": "Si4–O10", "group": "OH", "length_ang": 1.684, "bond_order": 0.7, "charge": -0.92, "hydrogen_bonds_accepted": 0}]}], "another_path": {"mechanism": "associative: the centre takes a new group, and the bond breaks afterwards", "points": ["the reactants' complex", {"point": "saddle 5", "what": "Between the two ends of its descents, Si4–O9 forms and H26 moves from O9 to F8.", "unstable_mode_per_cm": "83i", "that_mode_mostly_changes": ["Si4–O9"], "free_energy_at_25_C_kJ_per_mol": {"ωB97M-V": 33.4, "PBE0-D3(BJ)": 33.9, "r²SCAN-D4": 30.3, "LC-ωPBE-D3(BJ)": 30.2, "ωB97M-V in C-PCM": 40.3}, "energy_without_thermal_terms_by_ωB97M-V_kJ_per_mol": -36.1, "centre": "Si4", "centre's_charge": 1.73, "centre's_neighbours": [{"atoms": "Si4–N2", "group": "N(C)(Si), which leaves", "length_ang": 1.711, "bond_order": 0.78, "charge": -1.02, "hydrogen_bonds_accepted": 0}, {"atoms": "Si4–N5", "group": "NH₂", "length_ang": 1.7, "bond_order": 0.86, "charge": -1.02, "hydrogen_bonds_accepted": 0, "angle_from_the_leaving_atom": 111}, {"atoms": "Si4–N6", "group": "NH₃", "length_ang": 1.882, "bond_order": 0.52, "charge": -0.78, "hydrogen_bonds_accepted": 0, "angle_from_the_leaving_atom": 106}, {"atoms": "Si4–N7", "group": "NH₂", "length_ang": 1.719, "bond_order": 0.81, "charge": -1.0, "hydrogen_bonds_accepted": 1, "angle_from_the_leaving_atom": 116}, {"atoms": "Si4–O9", "group": "OH₂", "length_ang": 2.55, "bond_order": 0.13, "charge": -0.8, "hydrogen_bonds_accepted": 0, "angle_from_the_leaving_atom": 88}]}, {"point": "intermediate 4", "what": "an adduct", "molecules": "Si₂CH₁₄N₄O + HF + 2 H₂O", "free_energy_at_25_C_kJ_per_mol": {"ωB97M-V": 2.5, "PBE0-D3(BJ)": -1.8, "r²SCAN-D4": -5.5, "LC-ωPBE-D3(BJ)": -2.3, "ωB97M-V in C-PCM": 10.6}, "energy_without_thermal_terms_by_ωB97M-V_kJ_per_mol": -68.7, "centre": "Si4", "centre's_charge": 1.72, "centre's_neighbours": [{"atoms": "Si4–N2", "group": "N(C)(Si), which leaves", "length_ang": 1.751, "bond_order": 0.7, "charge": -1.02, "hydrogen_bonds_accepted": 0}, {"atoms": "Si4–N5", "group": "NH₂", "length_ang": 1.744, "bond_order": 0.78, "charge": -1.0, "hydrogen_bonds_accepted": 1, "angle_from_the_leaving_atom": 117}, {"atoms": "Si4–N6", "group": "NH₃", "length_ang": 2.06, "bond_order": 0.38, "charge": -0.76, "hydrogen_bonds_accepted": 0, "angle_from_the_leaving_atom": 91}, {"atoms": "Si4–N7", "group": "NH₂", "length_ang": 1.745, "bond_order": 0.78, "charge": -0.99, "hydrogen_bonds_accepted": 1, "angle_from_the_leaving_atom": 119}, {"atoms": "Si4–O9", "group": "OH", "length_ang": 1.813, "bond_order": 0.5, "charge": -0.81, "hydrogen_bonds_accepted": 1, "angle_from_the_leaving_atom": 96}]}, {"point": "saddle 6", "what": "Between the two ends of its descents, H26 moves from F8 to O11 and H27 moves from O11 to N7.", "unstable_mode_per_cm": "893i", "that_mode_mostly_changes": ["N7–H27", "O11–H27", "F8–H26", "O11–H26"], "free_energy_at_25_C_kJ_per_mol": {"ωB97M-V": 12.7, "PBE0-D3(BJ)": 5.0, "r²SCAN-D4": -4.6, "LC-ωPBE-D3(BJ)": 4.0, "ωB97M-V in C-PCM": 19.6}, "energy_without_thermal_terms_by_ωB97M-V_kJ_per_mol": -42.4, "centre": "Si4", "centre's_charge": 1.72, "centre's_neighbours": [{"atoms": "Si4–N2", "group": "N(C)(Si), which leaves", "length_ang": 1.75, "bond_order": 0.71, "charge": -1.02, "hydrogen_bonds_accepted": 0}, {"atoms": "Si4–N5", "group": "NH₂", "length_ang": 1.718, "bond_order": 0.85, "charge": -1.03, "hydrogen_bonds_accepted": 0, "angle_from_the_leaving_atom": 122}, {"atoms": "Si4–N6", "group": "NH₃", "length_ang": 2.131, "bond_order": 0.34, "charge": -0.77, "hydrogen_bonds_accepted": 0, "angle_from_the_leaving_atom": 89}, {"atoms": "Si4–N7", "group": "NH₂", "length_ang": 1.803, "bond_order": 0.65, "charge": -0.91, "hydrogen_bonds_accepted": 1, "angle_from_the_leaving_atom": 116}, {"atoms": "Si4–O9", "group": "OH", "length_ang": 1.738, "bond_order": 0.59, "charge": -0.91, "hydrogen_bonds_accepted": 1, "angle_from_the_leaving_atom": 96}], "other_changing_bonds": [{"atoms": "N7–H27", "length_ang": 1.383, "bond_order": 0.35}, {"atoms": "F8–H26", "length_ang": 1.176, "bond_order": 0.38}, {"atoms": "O11–H26", "length_ang": 1.177, "bond_order": 0.46}, {"atoms": "O11–H27", "length_ang": 1.15, "bond_order": 0.49}]}, {"point": "intermediate 5", "what": "an adduct", "molecules": "Si₂CH₁₅N₄O⁺ + F⁻ + 2 H₂O", "free_energy_at_25_C_kJ_per_mol": {"ωB97M-V": -55.4, "PBE0-D3(BJ)": -55.7, "r²SCAN-D4": -62.0, "LC-ωPBE-D3(BJ)": -60.6, "ωB97M-V in C-PCM": -44.4}, "energy_without_thermal_terms_by_ωB97M-V_kJ_per_mol": -131.6, "centre": "Si4", "centre's_charge": 1.73, "centre's_neighbours": [{"atoms": "Si4–N2", "group": "N(C)(Si), which leaves", "length_ang": 1.752, "bond_order": 0.68, "charge": -1.03, "hydrogen_bonds_accepted": 0}, {"atoms": "Si4–N5", "group": "NH₂", "length_ang": 1.715, "bond_order": 0.85, "charge": -1.03, "hydrogen_bonds_accepted": 0, "angle_from_the_leaving_atom": 120}, {"atoms": "Si4–N6", "group": "NH₃", "length_ang": 1.979, "bond_order": 0.44, "charge": -0.76, "hydrogen_bonds_accepted": 0, "angle_from_the_leaving_atom": 93}, {"atoms": "Si4–N7", "group": "NH₃", "length_ang": 2.002, "bond_order": 0.41, "charge": -0.75, "hydrogen_bonds_accepted": 0, "angle_from_the_leaving_atom": 92}, {"atoms": "Si4–O10", "group": "OH", "length_ang": 1.655, "bond_order": 0.75, "charge": -0.94, "hydrogen_bonds_accepted": 0, "angle_from_the_leaving_atom": 114}]}, {"point": "saddle 7", "what": "Between the two ends of its descents, Si4–F8 forms.", "unstable_mode_per_cm": "132i", "that_mode_mostly_changes": ["Si4–F8"], "free_energy_at_25_C_kJ_per_mol": {"ωB97M-V": -3.4, "PBE0-D3(BJ)": 3.3, "r²SCAN-D4": -7.1, "LC-ωPBE-D3(BJ)": -4.1, "ωB97M-V in C-PCM": 8.7}, "energy_without_thermal_terms_by_ωB97M-V_kJ_per_mol": -81.0, "centre": "Si4", "centre's_charge": 1.74, "centre's_neighbours": [{"atoms": "Si4–N2", "group": "N(C)(Si), which leaves", "length_ang": 1.769, "bond_order": 0.69, "charge": -1.0, "hydrogen_bonds_accepted": 0}, {"atoms": "Si4–N5", "group": "NH₂", "length_ang": 1.762, "bond_order": 0.73, "charge": -0.99, "hydrogen_bonds_accepted": 1, "angle_from_the_leaving_atom": 110}, {"atoms": "Si4–N6", "group": "NH₃", "length_ang": 1.983, "bond_order": 0.43, "charge": -0.75, "hydrogen_bonds_accepted": 0, "angle_from_the_leaving_atom": 91}, {"atoms": "Si4–N7", "group": "NH₃", "length_ang": 1.982, "bond_order": 0.43, "charge": -0.75, "hydrogen_bonds_accepted": 0, "angle_from_the_leaving_atom": 91}, {"atoms": "Si4–F8", "group": "F(Si)", "length_ang": 2.343, "bond_order": 0.14, "charge": -0.65, "hydrogen_bonds_accepted": 1, "angle_from_the_leaving_atom": 72}, {"atoms": "Si4–O10", "group": "OH", "length_ang": 1.701, "bond_order": 0.68, "charge": -0.93, "hydrogen_bonds_accepted": 0, "angle_from_the_leaving_atom": 147}]}, {"point": "intermediate 6", "what": "an adduct", "molecules": "Si₂CH₁₅N₄OF + 2 H₂O", "free_energy_at_25_C_kJ_per_mol": {"ωB97M-V": -43.2, "PBE0-D3(BJ)": -36.0, "r²SCAN-D4": -46.2, "LC-ωPBE-D3(BJ)": -44.3, "ωB97M-V in C-PCM": -28.5}, "energy_without_thermal_terms_by_ωB97M-V_kJ_per_mol": -118.6, "centre": "Si4", "centre's_charge": 1.74, "centre's_neighbours": [{"atoms": "Si4–N2", "group": "N(C)(Si), which leaves", "length_ang": 1.819, "bond_order": 0.63, "charge": -1.01, "hydrogen_bonds_accepted": 0}, {"atoms": "Si4–N5", "group": "NH₂", "length_ang": 1.806, "bond_order": 0.66, "charge": -0.99, "hydrogen_bonds_accepted": 1, "angle_from_the_leaving_atom": 97}, {"atoms": "Si4–N6", "group": "NH₃", "length_ang": 1.991, "bond_order": 0.42, "charge": -0.74, "hydrogen_bonds_accepted": 0, "angle_from_the_leaving_atom": 90}, {"atoms": "Si4–N7", "group": "NH₃", "length_ang": 1.998, "bond_order": 0.41, "charge": -0.75, "hydrogen_bonds_accepted": 0, "angle_from_the_leaving_atom": 91}, {"atoms": "Si4–F8", "group": "F", "length_ang": 1.792, "bond_order": 0.41, "charge": -0.61, "hydrogen_bonds_accepted": 1, "angle_from_the_leaving_atom": 86}, {"atoms": "Si4–O10", "group": "OH", "length_ang": 1.755, "bond_order": 0.6, "charge": -0.96, "hydrogen_bonds_accepted": 0, "angle_from_the_leaving_atom": 173}]}, {"point": "saddle 8", "what": "Between the two ends of its descents, H19 moves from O9 to N2.", "unstable_mode_per_cm": "896i", "that_mode_mostly_changes": ["O9–H19", "N2–H19"], "free_energy_at_25_C_kJ_per_mol": {"ωB97M-V": -14.8, "PBE0-D3(BJ)": -15.7, "r²SCAN-D4": -31.7, "LC-ωPBE-D3(BJ)": -20.4, "ωB97M-V in C-PCM": 0.9}, "energy_without_thermal_terms_by_ωB97M-V_kJ_per_mol": -87.7, "note": "By ωB97M-V, with the thermal terms, it lies under a neighbouring minimum, and so is no barrier from that side.", "centre": "Si4", "centre's_charge": 1.75, "centre's_neighbours": [{"atoms": "Si4–N2", "group": "NH(C)(Si), which leaves", "length_ang": 1.942, "bond_order": 0.5, "charge": -0.87, "hydrogen_bonds_accepted": 0}, {"atoms": "Si4–N5", "group": "NH₂", "length_ang": 1.811, "bond_order": 0.66, "charge": -0.98, "hydrogen_bonds_accepted": 1, "angle_from_the_leaving_atom": 97}, {"atoms": "Si4–N6", "group": "NH₃", "length_ang": 1.973, "bond_order": 0.46, "charge": -0.76, "hydrogen_bonds_accepted": 0, "angle_from_the_leaving_atom": 87}, {"atoms": "Si4–N7", "group": "NH₃", "length_ang": 2.008, "bond_order": 0.42, "charge": -0.75, "hydrogen_bonds_accepted": 0, "angle_from_the_leaving_atom": 169}, {"atoms": "Si4–F8", "group": "F", "length_ang": 1.728, "bond_order": 0.47, "charge": -0.63, "hydrogen_bonds_accepted": 0, "angle_from_the_leaving_atom": 89}, {"atoms": "Si4–O10", "group": "OH", "length_ang": 1.725, "bond_order": 0.62, "charge": -0.95, "hydrogen_bonds_accepted": 0, "angle_from_the_leaving_atom": 95}], "other_changing_bonds": [{"atoms": "N2–H19", "length_ang": 1.225, "bond_order": 0.49}, {"atoms": "O9–H19", "length_ang": 1.304, "bond_order": 0.36}]}, {"point": "intermediate 7", "what": "an adduct", "molecules": "Si₂CH₁₆N₄OF⁺ + OH⁻ + H₂O", "free_energy_at_25_C_kJ_per_mol": {"ωB97M-V": -11.1, "PBE0-D3(BJ)": -8.2, "r²SCAN-D4": -20.4, "LC-ωPBE-D3(BJ)": -14.2, "ωB97M-V in C-PCM": 6.3}, "energy_without_thermal_terms_by_ωB97M-V_kJ_per_mol": -102.1, "centre": "Si4", "centre's_charge": 1.76, "centre's_neighbours": [{"atoms": "Si4–N2", "group": "NH(C)(Si), which leaves", "length_ang": 2.047, "bond_order": 0.4, "charge": -0.77, "hydrogen_bonds_accepted": 0}, {"atoms": "Si4–N5", "group": "NH₃", "length_ang": 1.948, "bond_order": 0.48, "charge": -0.78, "hydrogen_bonds_accepted": 0, "angle_from_the_leaving_atom": 88}, {"atoms": "Si4–N6", "group": "NH₃", "length_ang": 1.94, "bond_order": 0.47, "charge": -0.77, "hydrogen_bonds_accepted": 0, "angle_from_the_leaving_atom": 175}, {"atoms": "Si4–N7", "group": "NH₂", "length_ang": 1.797, "bond_order": 0.67, "charge": -1.01, "hydrogen_bonds_accepted": 1, "angle_from_the_leaving_atom": 92}, {"atoms": "Si4–F8", "group": "F", "length_ang": 1.713, "bond_order": 0.49, "charge": -0.64, "hydrogen_bonds_accepted": 0, "angle_from_the_leaving_atom": 88}, {"atoms": "Si4–O10", "group": "OH", "length_ang": 1.732, "bond_order": 0.6, "charge": -0.92, "hydrogen_bonds_accepted": 0, "angle_from_the_leaving_atom": 90}]}, {"point": "saddle 9", "what": "Between the two ends of its descents, H29 moves from N5 to O11.", "unstable_mode_per_cm": "1003i", "that_mode_mostly_changes": ["O11–H29", "N5–H29"], "free_energy_at_25_C_kJ_per_mol": {"ωB97M-V": -12.4, "PBE0-D3(BJ)": -11.6, "r²SCAN-D4": -26.8, "LC-ωPBE-D3(BJ)": -16.0, "ωB97M-V in C-PCM": 3.1}, "energy_without_thermal_terms_by_ωB97M-V_kJ_per_mol": -92.3, "note": "By ωB97M-V, with the thermal terms, it lies under a neighbouring minimum, and so is no barrier from that side.", "centre": "Si4", "centre's_charge": 1.75, "centre's_neighbours": [{"atoms": "Si4–N2", "group": "NH(C)(Si), which leaves", "length_ang": 2.083, "bond_order": 0.38, "charge": -0.77, "hydrogen_bonds_accepted": 0}, {"atoms": "Si4–N5", "group": "NH₃", "length_ang": 1.873, "bond_order": 0.56, "charge": -0.87, "hydrogen_bonds_accepted": 0, "angle_from_the_leaving_atom": 92}, {"atoms": "Si4–N6", "group": "NH₃", "length_ang": 1.965, "bond_order": 0.45, "charge": -0.75, "hydrogen_bonds_accepted": 0, "angle_from_the_leaving_atom": 171}, {"atoms": "Si4–N7", "group": "NH₂", "length_ang": 1.797, "bond_order": 0.67, "charge": -1.01, "hydrogen_bonds_accepted": 1, "angle_from_the_leaving_atom": 95}, {"atoms": "Si4–F8", "group": "F", "length_ang": 1.74, "bond_order": 0.46, "charge": -0.63, "hydrogen_bonds_accepted": 0, "angle_from_the_leaving_atom": 86}, {"atoms": "Si4–O10", "group": "OH", "length_ang": 1.741, "bond_order": 0.6, "charge": -0.95, "hydrogen_bonds_accepted": 0, "angle_from_the_leaving_atom": 87}], "other_changing_bonds": [{"atoms": "N5–H29", "length_ang": 1.27, "bond_order": 0.46}, {"atoms": "O11–H29", "length_ang": 1.245, "bond_order": 0.41}]}, {"point": "intermediate 8", "what": "an adduct", "molecules": "Si₂CH₁₅N₄OF + 2 H₂O", "free_energy_at_25_C_kJ_per_mol": {"ωB97M-V": -24.4, "PBE0-D3(BJ)": -17.6, "r²SCAN-D4": -30.4, "LC-ωPBE-D3(BJ)": -23.3, "ωB97M-V in C-PCM": -11.2}, "energy_without_thermal_terms_by_ωB97M-V_kJ_per_mol": -107.6, "centre": "Si4", "centre's_charge": 1.74, "centre's_neighbours": [{"atoms": "Si4–N2", "group": "NH(C)(Si), which leaves", "length_ang": 2.118, "bond_order": 0.35, "charge": -0.77, "hydrogen_bonds_accepted": 0}, {"atoms": "Si4–N5", "group": "NH₂", "length_ang": 1.811, "bond_order": 0.66, "charge": -1.0, "hydrogen_bonds_accepted": 1, "angle_from_the_leaving_atom": 94}, {"atoms": "Si4–N6", "group": "NH₃", "length_ang": 1.982, "bond_order": 0.43, "charge": -0.74, "hydrogen_bonds_accepted": 0, "angle_from_the_leaving_atom": 169}, {"atoms": "Si4–N7", "group": "NH₂", "length_ang": 1.811, "bond_order": 0.65, "charge": -0.99, "hydrogen_bonds_accepted": 1, "angle_from_the_leaving_atom": 93}, {"atoms": "Si4–F8", "group": "F", "length_ang": 1.75, "bond_order": 0.46, "charge": -0.64, "hydrogen_bonds_accepted": 0, "angle_from_the_leaving_atom": 86}, {"atoms": "Si4–O10", "group": "OH", "length_ang": 1.753, "bond_order": 0.59, "charge": -0.95, "hydrogen_bonds_accepted": 0, "angle_from_the_leaving_atom": 86}]}, {"point": "saddle 10", "what": "Between the two ends of its descents, Si4–N2 breaks.", "unstable_mode_per_cm": "67i", "that_mode_mostly_changes": ["N2–Si4"], "free_energy_at_25_C_kJ_per_mol": {"ωB97M-V": -16.3, "PBE0-D3(BJ)": -10.7, "r²SCAN-D4": -23.1, "LC-ωPBE-D3(BJ)": -12.8, "ωB97M-V in C-PCM": -5.7}, "energy_without_thermal_terms_by_ωB97M-V_kJ_per_mol": -94.7, "centre": "Si4", "centre's_charge": 1.79, "centre's_neighbours": [{"atoms": "Si4–N2", "group": "NH(C)(Si), which leaves", "length_ang": 2.807, "bond_order": 0.09, "charge": -0.83, "hydrogen_bonds_accepted": 0}, {"atoms": "Si4–N5", "group": "NH₂", "length_ang": 1.775, "bond_order": 0.72, "charge": -0.99, "hydrogen_bonds_accepted": 1, "angle_from_the_leaving_atom": 83}, {"atoms": "Si4–N6", "group": "NH₃", "length_ang": 1.909, "bond_order": 0.48, "charge": -0.76, "hydrogen_bonds_accepted": 0, "angle_from_the_leaving_atom": 173}, {"atoms": "Si4–N7", "group": "NH₂", "length_ang": 1.8, "bond_order": 0.67, "charge": -1.0, "hydrogen_bonds_accepted": 1, "angle_from_the_leaving_atom": 90}, {"atoms": "Si4–F8", "group": "F", "length_ang": 1.737, "bond_order": 0.48, "charge": -0.65, "hydrogen_bonds_accepted": 0, "angle_from_the_leaving_atom": 86}, {"atoms": "Si4–O10", "group": "OH", "length_ang": 1.714, "bond_order": 0.66, "charge": -0.93, "hydrogen_bonds_accepted": 0, "angle_from_the_leaving_atom": 78}]}, "the products' complex"]}, "net_reaction": {"about": "That bond's reaction with the neutral reagent, between separate molecules in the continuum with no explicit water, each at 1 mol/L but for water, which is pure. Against eight measured equilibria, ωB97M-V's net reactions are 28 kJ/mol (109%) too favourable for the four in which HF replaces a borate's OH, and 6 (47%) off on average for the rest. Against the NBS tables (Wagman et al., J. Phys. Chem. Ref. Data 11, Suppl. 2, 1982), ωB97M-V in SMD hydrates a lone HF 14 kJ/mol (43%) too weakly, and a water 4 kJ/mol (16%) too strongly, which by itself makes the side with HF too high.", "smiles": "CN([SiH3])[Si](N)(N)N + F >> CN[SiH3] + N[Si](N)(N)F", "free_energy_at_25_C_kJ_per_mol": {"ωB97M-V": -94.9, "PBE0-D3(BJ)": -90.9, "r²SCAN-D4": -99.5, "LC-ωPBE-D3(BJ)": -90.4, "CCSD(T)": -92.3, "ωB97M-V in C-PCM": -93.7}, "energy_without_thermal_terms_by_ωB97M-V_kJ_per_mol": -81.2}, "other_saddles_or_held_points": {"about": "These are the structures' own B3LYP-D4 energies, with no thermal terms, above the reactants' complex. None is on the paths above.", "list": [{"between": ["intermediate 5", "a side reaction's product"], "is_a_saddle": true, "energy_kJ_per_mol": 16.5, "changing_bonds_ang": ["Si–N 2.90", "Si–F 2.37"]}, {"between": ["the reactants' complex", "intermediate 3"], "is_a_saddle": true, "energy_kJ_per_mol": 50.7, "changing_bonds_ang": ["Si–F 2.35"]}]}, "starts_in_the_search": 9575, "series": ["Si(NH₂)₃ bound to N, in which what changes is the group that leaves", "Si(NH₂)₃–N(CH₃)SiH₃ with each etchant"], "structures_ang": {"the separate cluster": ["C -0.210 1.441 1.436", "N 0.425 0.470 0.526", "Si 2.109 0.106 0.694", "Si -0.575 -0.414 -0.587", "N -1.795 0.689 -1.086", "N -1.453 -1.783 -0.027", "N 0.568 -1.081 -1.690", "H -1.119 1.023 1.902", "H -0.501 2.368 0.912", "H 0.473 1.723 2.251", "H 2.621 0.899 1.843", "H 2.921 0.471 -0.499", "H 2.379 -1.330 0.976", "H -2.539 0.374 -1.705", "H -1.559 1.660 -1.277", "H -0.954 -2.622 0.259", "H -2.280 -1.647 0.549", "H 1.196 -0.473 -2.211", "H 0.293 -1.875 -2.266"], "the reactants' complex": ["C -2.593 0.663 1.254", "N -1.534 1.214 0.372", "Si -1.296 2.927 0.524", "Si -0.664 0.086 -0.571", "N -1.513 -0.963 -1.624", "N 0.001 -1.113 0.649", "N 0.579 0.831 -1.431", "F 1.926 -2.555 -0.464", "O 3.535 -0.689 0.294", "O 1.886 0.470 2.150", "O 0.675 -2.606 -2.787", "H -3.480 1.317 1.257", "H -2.240 0.553 2.294", "H -2.927 -0.325 0.902", "H -0.160 3.354 -0.321", "H -1.019 3.283 1.942", "H -2.526 3.658 0.119", "H -2.088 -1.705 -1.224", "H -2.011 -0.537 -2.407", "H 0.527 -0.591 1.380", "H -0.712 -1.680 1.122", "H 1.076 0.316 -2.154", "H 0.710 -1.773 0.210", "H 4.333 -1.098 0.662", "H 2.553 0.122 1.505", "H 2.963 -1.451 -0.019", "H 1.133 1.602 -1.068", "H 1.767 1.402 1.911", "H 1.210 -2.630 -1.952", "H -0.112 -2.081 -2.526"], "saddle 1": ["C 1.772 2.174 -1.568", "N 0.459 1.695 -1.088", "Si -0.963 2.211 -1.933", "Si 0.442 0.436 0.118", "N 0.796 -1.035 -0.974", "N -1.223 0.379 0.551", "N 1.790 0.749 1.094", "F 0.401 -1.438 1.515", "O -2.132 -1.765 -1.231", "O -1.155 -3.401 0.808", "O -0.039 -0.771 4.002", "H 2.453 1.339 -1.804", "H 2.273 2.813 -0.821", "H 1.662 2.770 -2.485", "H -1.979 2.804 -1.022", "H -1.643 1.106 -2.665", "H -0.560 3.244 -2.918", "H -0.087 -1.418 -1.356", "H 1.394 -0.791 -1.771", "H -1.712 1.269 0.638", "H -1.467 -0.223 1.334", "H 2.003 0.183 1.907", "H 2.221 1.668 1.118", "H -1.770 -3.584 1.534", "H -1.907 -2.442 -0.552", "H -2.059 -0.925 -0.728", "H -0.565 -2.668 1.140", "H 1.245 -1.793 -0.450", "H 0.206 -1.536 4.542", "H 0.143 -1.050 3.065"], "intermediate 1": ["C -0.899 -2.014 -2.200", "N -0.156 -1.813 -0.945", "Si 0.516 -3.211 -0.182", "Si -0.078 -0.259 -0.155", "N -0.093 0.744 -1.914", "N -1.554 0.582 0.256", "N 1.487 0.488 0.124", "F -0.021 -0.975 1.435", "O -0.992 2.816 1.914", "O 1.511 3.210 0.757", "O -0.116 0.756 3.641", "H -0.318 -1.720 -3.093", "H -1.174 -3.072 -2.331", "H -1.844 -1.446 -2.205", "H -0.385 -3.877 0.801", "H 0.800 -4.217 -1.242", "H 1.791 -2.901 0.511", "H 0.649 0.427 -2.546", "H 0.067 1.743 -1.753", "H -2.160 0.922 -0.488", "H -1.225 2.081 1.286", "H 1.508 2.230 0.551", "H 2.022 0.073 0.886", "H -2.127 0.123 0.963", "H -0.115 3.113 1.582", "H 2.106 0.576 -0.682", "H -0.967 0.675 -2.443", "H 2.238 3.332 1.385", "H -0.047 0.071 2.950", "H -0.423 1.545 3.140"], "saddle 2": ["C 0.959 -1.408 -1.497", "N 0.002 -1.007 -0.417", "Si -1.282 -2.256 -0.239", "Si 0.837 -0.521 1.162", "N -0.243 0.261 2.270", "N 1.197 1.275 0.357", "N 2.523 -0.767 1.264", "F 0.504 -2.063 1.833", "O -2.635 1.219 0.851", "O -0.401 3.418 -1.915", "O -1.247 0.960 -1.437", "H 0.402 -1.644 -2.417", "H 1.647 -0.583 -1.721", "H 1.548 -2.286 -1.200", "H -2.133 -1.941 0.922", "H -2.080 -2.168 -1.485", "H -0.678 -3.601 -0.153", "H -0.074 1.225 2.549", "H -0.539 -0.283 3.078", "H 0.341 1.761 0.075", "H 1.678 1.888 1.023", "H 3.238 -0.121 0.946", "H 2.911 -1.635 1.620", "H 1.791 1.245 -0.477", "H -2.223 1.166 -0.055", "H -1.922 0.847 1.417", "H -0.743 2.486 -1.751", "H -1.067 3.999 -1.522", "H -0.577 -0.082 -0.880", "H -1.731 0.616 -2.202"], "intermediate 2": ["C 0.952 -1.449 -1.529", "N -0.001 -0.982 -0.470", "Si -1.280 -2.240 -0.216", "Si 0.834 -0.401 1.093", "N -0.209 0.564 2.081", "N 1.410 1.254 0.161", "N 2.479 -0.821 1.276", "F 0.328 -1.838 1.886", "O -2.754 1.159 0.714", "O -0.468 3.231 -1.054", "O -1.413 0.899 -1.582", "H 0.390 -1.744 -2.428", "H 1.639 -0.642 -1.810", "H 1.538 -2.306 -1.173", "H -2.188 -1.836 0.868", "H -2.018 -2.278 -1.501", "H -0.646 -3.552 0.009", "H -0.017 1.553 2.222", "H -0.542 0.146 2.947", "H 0.657 1.889 -0.157", "H 1.993 1.812 0.793", "H 3.270 -0.287 0.932", "H 2.758 -1.690 1.720", "H 1.993 1.079 -0.663", "H -2.389 1.067 -0.211", "H -1.966 0.938 1.258", "H -0.903 2.358 -1.346", "H -1.098 3.629 -0.436", "H -0.576 -0.143 -0.945", "H -1.774 0.631 -2.438"], "saddle 3": ["C 1.545 -1.575 -0.426", "N 0.861 -0.336 0.059", "Si 1.916 0.489 1.277", "Si 0.051 0.906 -1.415", "N -0.898 -0.429 -1.974", "N -0.813 1.777 -0.063", "N 1.647 1.407 -1.779", "F -0.623 1.966 -2.569", "O -3.078 -0.812 -0.047", "O -0.837 -2.196 2.553", "O -1.463 0.308 1.870", "H 0.816 -2.263 -0.872", "H 2.304 -1.320 -1.176", "H 2.034 -2.108 0.404", "H 1.422 1.848 1.554", "H 3.272 0.521 0.694", "H 1.906 -0.340 2.502", "H -1.327 -0.311 -2.890", "H -0.583 -1.389 -1.872", "H -1.133 1.107 0.906", "H -1.680 2.179 -0.432", "H 2.492 0.893 -1.551", "H -0.272 2.577 0.281", "H -2.614 -0.430 0.739", "H -2.414 -0.689 -0.764", "H 1.799 2.029 -2.569", "H -1.452 -2.744 2.045", "H -1.097 -1.256 2.331", "H -1.817 0.837 2.599", "H 0.035 -0.643 0.586"], "intermediate 3": ["C -0.882 2.058 -0.056", "N 0.194 1.099 0.338", "Si 1.526 1.994 1.156", "Si 0.861 -0.253 -1.131", "N 1.389 -1.291 0.178", "N -0.811 -0.495 -1.637", "N 1.822 1.033 -1.774", "F 1.477 -1.381 -2.271", "O -0.339 -3.511 0.578", "O -1.274 -0.446 2.388", "O -2.443 -1.650 0.231", "H -0.609 2.578 -0.984", "H -1.054 2.812 0.728", "H -1.825 1.518 -0.207", "H 2.686 1.110 1.369", "H 0.993 2.456 2.460", "H 1.863 3.164 0.321", "H 2.215 -1.846 -0.043", "H 1.482 -0.947 1.129", "H -1.874 -1.218 -0.487", "H -0.872 -1.088 -2.466", "H 1.552 2.010 -1.714", "H -1.342 0.349 -1.844", "H -1.224 -3.106 0.492", "H 0.266 -2.738 0.425", "H 2.310 0.861 -2.650", "H -1.778 -0.911 1.676", "H -0.706 -1.130 2.773", "H -3.365 -1.521 -0.036", "H -0.236 0.490 1.059"], "saddle 4": ["C -0.847 2.158 -0.062", "N 0.203 1.221 0.400", "Si 1.590 2.038 1.124", "Si 0.900 -0.497 -1.304", "N 1.397 -1.394 0.095", "N -0.817 -0.587 -1.608", "N 1.817 0.814 -1.921", "F 1.418 -1.643 -2.403", "O -0.302 -3.650 0.497", "O -1.132 -0.484 2.548", "O -2.339 -1.678 0.406", "H -0.524 2.665 -0.984", "H -1.085 2.934 0.689", "H -1.776 1.611 -0.271", "H 2.627 1.041 1.467", "H 1.180 2.760 2.358", "H 2.103 3.030 0.153", "H 2.300 -1.857 -0.017", "H 1.371 -0.970 1.017", "H -1.815 -1.258 -0.345", "H -1.031 -1.194 -2.402", "H 1.560 1.784 -1.772", "H -1.281 0.303 -1.784", "H -1.169 -3.200 0.514", "H 0.322 -2.895 0.341", "H 2.232 0.692 -2.842", "H -1.670 -0.909 1.836", "H -1.739 0.132 2.985", "H -3.274 -1.566 0.180", "H -0.220 0.597 1.103"], "the products' complex": ["C -0.270 -1.050 -2.678", "N 0.958 -0.907 -1.889", "Si 2.465 -0.497 -2.632", "Si -0.121 0.606 1.746", "N -0.879 2.109 2.215", "N 0.024 1.277 -0.103", "N -1.062 -0.744 1.156", "F -0.203 0.002 3.354", "O -3.641 1.792 1.659", "O 1.555 0.462 1.688", "O 0.710 -2.846 0.547", "H -0.298 -1.980 -3.276", "H -0.373 -0.201 -3.372", "H -1.150 -1.046 -2.015", "H 2.326 0.831 -3.284", "H 2.923 -1.455 -3.681", "H 3.490 -0.443 -1.562", "H -2.670 1.884 1.859", "H -0.877 2.326 3.211", "H 0.650 2.085 -0.164", "H -0.874 1.570 -0.498", "H 0.097 -2.099 0.796", "H 1.517 -2.678 1.056", "H 0.418 0.549 -0.739", "H -3.755 0.852 1.455", "H -1.563 -0.655 0.273", "H 1.017 -1.621 -1.155", "H 1.938 0.111 2.505", "H -0.681 2.957 1.686", "H -1.671 -1.190 1.839"], "saddle 5": ["C 2.118 1.837 0.901", "N 1.534 1.128 -0.255", "Si 2.479 0.923 -1.699", "Si 0.046 0.301 -0.077", "N -0.112 -0.908 -1.262", "N -1.267 1.433 -0.807", "N -0.619 0.268 1.508", "F -0.294 -3.502 1.065", "O 1.345 -1.571 1.070", "O -2.383 -1.989 1.265", "O -3.441 -0.475 -0.798", "H 1.347 2.404 1.445", "H 2.596 1.143 1.613", "H 2.880 2.556 0.566", "H 3.554 1.947 -1.666", "H 1.658 1.126 -2.918", "H 3.127 -0.413 -1.805", "H 0.337 -1.811 -1.147", "H -0.969 -0.993 -1.803", "H -1.402 2.301 -0.276", "H -2.182 0.931 -0.832", "H -1.143 1.085 1.823", "H -0.024 -0.075 2.258", "H -1.878 -1.167 1.471", "H 2.120 -1.830 0.552", "H 0.729 -2.379 1.067", "H -3.133 -1.113 -0.106", "H -1.640 -2.652 1.143", "H -1.046 1.712 -1.770", "H -4.336 -0.221 -0.526"], "intermediate 4": ["C 2.007 1.224 -1.736", "N 1.454 1.140 -0.374", "Si 2.435 1.773 0.892", "Si 0.069 0.110 -0.073", "N -0.290 -1.105 -1.271", "N -1.142 1.355 -1.180", "N -0.979 0.483 1.272", "F -0.137 -2.892 2.113", "O 0.929 -1.076 0.996", "O -2.681 -1.710 1.897", "O -2.930 -2.162 -0.877", "H 1.215 1.321 -2.496", "H 2.656 2.109 -1.842", "H 2.609 0.336 -2.003", "H 1.659 1.825 2.153", "H 2.890 3.144 0.533", "H 3.673 0.978 1.148", "H 0.276 -1.951 -1.250", "H -0.438 -0.825 -2.238", "H -1.120 2.309 -0.811", "H -2.122 1.053 -1.171", "H -1.542 1.331 1.250", "H -0.555 0.396 2.194", "H -2.186 -0.884 1.652", "H 1.767 -1.393 0.629", "H 0.335 -2.092 1.614", "H -2.021 -1.807 -1.043", "H -1.949 -2.328 2.088", "H -0.877 1.427 -2.166", "H -3.003 -2.090 0.099"], "saddle 6": ["C -1.389 -1.202 -2.004", "N -1.408 -0.546 -0.681", "Si -2.813 0.398 -0.374", "Si 0.103 -0.503 0.200", "N 1.043 -1.917 0.467", "N -0.941 -1.152 1.940", "N 0.415 0.994 1.154", "F 3.698 0.392 -0.355", "O 1.067 0.052 -1.135", "O 0.152 2.307 -2.295", "O 2.868 0.959 1.768", "H -2.378 -1.631 -2.239", "H -1.120 -0.509 -2.821", "H -0.667 -2.032 -2.018", "H -4.043 -0.439 -0.441", "H -2.717 1.010 0.973", "H -2.997 1.491 -1.372", "H 0.858 -2.642 1.151", "H 1.765 -2.188 -0.193", "H -0.324 -1.276 2.749", "H -1.689 -0.526 2.247", "H -0.165 1.174 1.974", "H 0.364 1.828 0.563", "H 0.514 1.478 -1.880", "H 2.025 0.139 -0.945", "H 3.338 0.696 0.722", "H 1.740 0.999 1.551", "H 0.932 2.849 -2.484", "H -1.381 -2.059 1.763", "H 3.151 1.854 2.015"], "intermediate 5": ["C 2.304 -0.552 0.969", "N 1.574 0.211 -0.059", "Si 2.124 0.007 -1.680", "Si 0.015 0.893 0.359", "N -0.250 1.525 1.930", "N -0.693 -0.846 0.985", "N 0.577 2.727 -0.213", "F -2.665 -0.949 -1.555", "O -3.721 -0.861 0.809", "O -1.059 0.958 -0.899", "O -0.811 -2.750 -1.367", "H 3.393 -0.465 0.822", "H 2.055 -1.630 0.965", "H 2.081 -0.162 1.974", "H 3.609 0.081 -1.711", "H 1.751 -1.309 -2.281", "H 1.557 1.069 -2.545", "H -0.573 0.970 2.717", "H -4.099 -1.725 1.025", "H -1.706 -0.817 1.173", "H -0.558 -1.580 0.273", "H 0.833 2.749 -1.204", "H -0.169 3.419 -0.096", "H -0.242 -1.181 1.840", "H -1.667 0.198 -1.123", "H 1.390 3.068 0.307", "H -0.017 2.472 2.213", "H -3.400 -0.943 -0.133", "H -1.540 -2.087 -1.529", "H -0.095 -2.490 -1.966"], "saddle 7": ["C 2.062 0.339 1.344", "N 1.395 0.076 0.068", "Si 2.298 -0.343 -1.353", "Si -0.367 0.241 0.053", "N -0.926 0.905 1.586", "N -0.575 -1.622 0.698", "N -0.221 2.049 -0.746", "F 0.328 -0.499 -2.058", "O -3.691 1.282 1.583", "O -1.818 0.031 -0.809", "O -0.361 -3.059 -2.031", "H 3.144 0.164 1.254", "H 1.695 -0.319 2.154", "H 1.926 1.381 1.688", "H 3.706 -0.220 -0.792", "H 2.367 -1.754 -1.838", "H 2.407 0.626 -2.485", "H -0.575 1.834 1.820", "H -2.698 1.144 1.578", "H -1.499 -1.798 1.104", "H -0.476 -2.276 -0.091", "H 0.020 1.968 -1.738", "H -1.094 2.583 -0.699", "H 0.125 -1.887 1.396", "H -1.658 -0.224 -1.728", "H 0.515 2.614 -0.312", "H -0.772 0.320 2.407", "H -3.879 1.667 2.451", "H -0.103 -2.115 -2.163", "H -1.278 -3.111 -2.340"], "intermediate 6": ["C 1.442 0.388 1.736", "N 1.199 0.188 0.306", "Si 2.463 -0.469 -0.651", "Si -0.459 0.429 -0.402", "N -1.147 1.366 0.980", "N -1.051 -1.318 0.349", "N 0.142 2.075 -1.362", "F 0.154 -0.465 -1.830", "O -2.080 0.056 3.189", "O -2.000 0.530 -1.235", "O -0.375 -3.072 -2.344", "H 2.451 0.050 2.020", "H 0.732 -0.176 2.368", "H 1.369 1.449 2.040", "H 3.717 -0.392 0.158", "H 2.334 -1.907 -1.033", "H 2.742 0.279 -1.909", "H -1.970 1.897 0.696", "H -1.713 0.515 2.362", "H -0.525 -1.576 1.187", "H -2.040 -1.298 0.610", "H 0.607 1.863 -2.249", "H -0.644 2.693 -1.578", "H -0.935 -2.084 -0.321", "H -2.001 0.052 -2.074", "H 0.808 2.611 -0.800", "H -0.506 2.034 1.407", "H -1.351 -0.504 3.495", "H -0.152 -2.120 -2.279", "H -1.211 -3.094 -2.834"], "saddle 8": ["C 2.286 -0.299 0.650", "N 0.982 0.354 0.942", "Si 1.195 2.091 1.225", "Si -0.474 -0.123 -0.251", "N 0.491 -0.144 -1.783", "N -1.663 -0.053 1.322", "N -2.186 -0.415 -1.257", "F -0.822 1.555 -0.465", "O 0.340 -0.636 3.177", "O -0.363 -1.815 0.068", "O -0.905 -0.645 -4.053", "H 2.962 -0.203 1.514", "H 2.785 0.143 -0.226", "H 2.133 -1.369 0.456", "H 2.314 2.225 2.196", "H 1.584 2.820 -0.003", "H -0.016 2.669 1.846", "H 0.925 0.759 -1.980", "H 0.698 -0.105 2.042", "H -2.410 -0.751 1.283", "H -2.113 0.859 1.433", "H -2.858 0.349 -1.137", "H -2.658 -1.279 -0.976", "H -1.124 -0.248 2.193", "H 0.608 -0.026 3.879", "H -2.011 -0.496 -2.266", "H 1.251 -0.825 -1.792", "H 0.174 -2.317 -0.557", "H -0.800 -1.587 -4.253", "H -0.328 -0.485 -3.231"], "intermediate 7": ["C -2.672 1.125 0.222", "N -1.621 0.272 0.856", "Si -2.388 -1.101 1.757", "Si -0.090 -0.412 -0.317", "N 0.500 1.436 -0.496", "N 1.289 -0.971 -1.563", "N 1.005 -0.588 1.097", "F -1.081 -0.113 -1.682", "O 3.737 -0.034 0.546", "O -0.696 -2.027 -0.162", "O 2.954 1.234 -1.664", "H -3.217 0.542 -0.529", "H -3.380 1.491 0.981", "H -2.211 1.990 -0.270", "H -1.392 -1.898 2.489", "H -3.245 -1.868 0.835", "H -3.269 -0.432 2.752", "H -0.133 1.989 -1.079", "H 0.580 1.931 0.397", "H 0.887 -1.285 -2.450", "H 1.815 -1.759 -1.180", "H 0.935 0.126 1.823", "H 3.344 1.808 -2.338", "H 1.984 -0.214 -1.781", "H 3.604 0.487 -0.295", "H 0.927 -1.490 1.565", "H -1.167 0.860 1.564", "H -1.262 -2.300 -0.896", "H 1.456 1.494 -0.958", "H 2.805 -0.293 0.777"], "saddle 9": ["C -1.511 1.130 1.857", "N -1.736 0.066 0.839", "Si -3.210 0.418 -0.138", "Si -0.129 -0.577 -0.318", "N 0.648 1.126 -0.276", "N 1.194 -1.203 -1.629", "N 0.865 -1.092 1.088", "F -1.049 -0.023 -1.686", "O 3.620 -0.676 0.600", "O -0.922 -2.126 -0.392", "O 2.907 1.103 -1.375", "H -1.376 2.101 1.363", "H -2.367 1.201 2.545", "H -0.613 0.905 2.447", "H -3.551 -0.725 -1.003", "H -2.998 1.679 -0.872", "H -4.309 0.620 0.841", "H 0.056 1.831 -0.720", "H 0.832 1.465 0.669", "H 0.744 -1.452 -2.514", "H 1.671 -2.042 -1.292", "H 0.874 -0.459 1.887", "H 3.216 2.003 -1.553", "H 1.923 -0.507 -1.843", "H 3.528 0.016 -0.100", "H 0.625 -2.015 1.447", "H -1.915 -0.803 1.353", "H -1.474 -2.238 -1.177", "H 1.784 1.179 -0.843", "H 2.670 -0.907 0.796"], "intermediate 8": ["C -1.595 1.163 1.847", "N -1.760 0.045 0.881", "Si -3.323 0.162 0.006", "Si -0.137 -0.400 -0.405", "N 0.395 1.326 -0.534", "N 1.126 -0.931 -1.839", "N 1.007 -0.712 0.964", "F -1.268 -0.140 -1.715", "O 3.549 -1.050 0.114", "O -0.679 -2.064 -0.298", "O 3.128 1.554 -1.015", "H -1.640 2.124 1.319", "H -2.386 1.145 2.612", "H -0.623 1.085 2.351", "H -3.590 -1.070 -0.756", "H -3.322 1.385 -0.819", "H -4.375 0.308 1.047", "H -0.182 1.890 -1.157", "H 0.438 1.828 0.352", "H 1.322 -0.157 -2.478", "H 0.745 -1.696 -2.401", "H 1.153 0.080 1.590", "H 3.442 0.707 -0.637", "H 2.030 -1.248 -1.479", "H 4.131 -1.230 0.867", "H 0.743 -1.506 1.548", "H -1.773 -0.826 1.421", "H -1.298 -2.302 -0.999", "H 2.133 1.500 -0.892", "H 2.609 -0.967 0.504"], "saddle 10": ["C -1.692 1.162 2.076", "N -2.081 0.138 1.104", "Si -3.469 0.406 0.101", "Si 0.030 -0.574 -0.605", "N 0.386 1.164 -0.536", "N 1.314 -1.174 -1.883", "N 1.063 -0.901 0.832", "F -1.068 -0.227 -1.905", "O 3.760 -0.641 0.333", "O -0.782 -2.068 -0.390", "O 3.028 1.413 -1.475", "H -1.647 2.147 1.583", "H -2.391 1.244 2.928", "H -0.690 0.950 2.480", "H -3.723 -0.812 -0.701", "H -3.219 1.582 -0.766", "H -4.704 0.708 0.886", "H -0.281 1.765 -1.016", "H 0.550 1.555 0.390", "H 2.031 -0.459 -2.067", "H 0.881 -1.404 -2.782", "H 1.007 -0.200 1.571", "H 3.445 0.791 -0.840", "H 1.809 -2.013 -1.565", "H 4.165 -0.380 1.174", "H 0.895 -1.805 1.272", "H -2.017 -0.800 1.497", "H -1.456 -2.227 -1.065", "H 2.077 1.433 -1.176", "H 2.780 -0.771 0.543"]}, "run_times": ["search by a learned potential (OrbMol-v2) plus a model of solvation (30 atoms): 829 s on 32 vCPUs (AMD EPYC).", "convergence of saddles, with the descents to their ends, by B3LYP-D4 in C-PCM water, in PySCF, 12 runs (30 atoms): 251 to 1,357 s each on 8 vCPUs (AMD EPYC, Intel Xeon).", "relaxation of the lowest candidates by B3LYP-D4 in C-PCM water, in PySCF, 11 runs (30 atoms): 74 to 550 s each on 8 vCPUs (AMD EPYC, Intel Xeon).", "vibrations by B3LYP-D4 in C-PCM water, in PySCF, 20 runs (30 atoms): 394 to 835 s each on 32 vCPUs (AMD EPYC, Intel Xeon).", "def2-TZVPD single points in PySCF, in four functionals in SMD water, and in ωB97M-V also in C-PCM and a vacuum, 26 runs (2 to 30 atoms): 11 to 1,359 s each on 4 vCPUs (AMD EPYC, Intel Xeon).", "search by a learned potential (OrbMol-v2) plus a model of solvation, 3 runs (11 to 19 atoms): 122 to 280 s each on 16 vCPUs (AMD EPYC).", "relaxation of the lowest candidates by B3LYP-D4 in C-PCM water, in PySCF, 5 runs (2 to 19 atoms): 12 to 374 s each on 4 vCPUs (AMD EPYC).", "vibrations by B3LYP-D4 in C-PCM water, in PySCF (19 atoms): 221 s on 16 vCPUs (AMD EPYC).", "vibrations by B3LYP-D4 in C-PCM water, in PySCF, 4 runs (2 to 11 atoms): 7 to 154 s each on 4 vCPUs (AMD EPYC).", "search by a learned potential (OrbMol-v2) plus a model of solvation, 2 runs (2 to 10 atoms): 11 to 29 s each on 4 vCPUs (AMD EPYC)."]}